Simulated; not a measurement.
{"series": "Knocking F, kicked with any ligands of its own, off α-Al₂O₃, along the normal", "what_changes": "the face and its ending, and with them the slab", "about": "These values are gathered from the members' own records, and the series may have further members that aren't given here. A pair of members is compared in the methods that have both. The methods disagree on it if two put it in opposite orders, each by more than any stated margin, and it's otherwise too close to tell if one is within that margin. Signs are counted likewise. A percentage is null where the mean size is within the margin. Agreement between methods doesn't show that they're right.", "quantities": [{"quantity": "the least kick that takes it off, in eV", "methods_and_checks": ["Molecular dynamics in r²SCAN in VASP, on few k-points, with each threshold found to within 3%. Where surfaces are compared, each has one site, chosen for its few bonds to the host, and beside a foreign atom if any is. It needn't be the easiest site. A group's atoms all get the same velocity, and the threshold for a recoil of just one of them could be quite different. A sample was searched again in other functionals. Three thresholds in r²SCAN were checked against electron-beam damage. A threshold's largest part is the energy to free an atom, which was checked by 24 elements' cohesive energies, without zero-point or spin–orbit terms. In r²SCAN those are a mean of 0.36 eV (6%) off, and the differences between elements 0.51 eV (25%), of which 94% have the right sign. The three thresholds meet the marks that were set beforehand, and those differences miss theirs, of 20%. Neither check has a surface of this sort, so it's unchecked."], "members": [{"member": "fluorinated α-Al₂O₃(0001), with 15.3 bridging F per nm²: F from atom 105, with 2 bonds to Al", "r²SCAN": 9.23}, {"member": "fluorinated α-Al₂O₃(0001), with 5.1 terminal F and 5.1 bridging F per nm²: F from atom 147, with 1 bond to Al", "r²SCAN": 8.01}, {"member": "fluorinated α-Al₂O₃(1-102), with 8.2 terminal F and 8.2 bridging F per nm²: F from atom 160, with 1 bond to Al", "r²SCAN": 8.31}]}, {"quantity": "the frozen removal energy, in eV", "methods_and_checks": ["In VASP, on few k-points. The energy to take the kicked atoms far away with every atom frozen, theirs and the slab's, as single points on the r²SCAN structure. The slab and the free atoms are each neutral, and each the lowest that a few starting spins led to. The other methods start from r²SCAN's electronic states, and only rVV10 has long-range dispersion. Nothing relaxes, so it's more than a desorption energy. It can't be measured."], "members": [{"member": "fluorinated α-Al₂O₃(0001), with 15.3 bridging F per nm²: F from atom 105, with 2 bonds to Al", "r²SCAN": 7.85, "r²SCAN+rVV10": 7.93, "PBEsol": 7.97, "RPBE": 7.18, "HSE06": 7.55}, {"member": "fluorinated α-Al₂O₃(0001), with 5.1 terminal F and 5.1 bridging F per nm²: F from atom 147, with 1 bond to Al", "r²SCAN": 6.98, "r²SCAN+rVV10": 7.0, "PBEsol": 7.23, "RPBE": 6.73, "HSE06": 6.8}, {"member": "fluorinated α-Al₂O₃(1-102), with 8.2 terminal F and 8.2 bridging F per nm²: F from atom 160, with 1 bond to Al", "r²SCAN": 7.0, "r²SCAN+rVV10": 7.05, "PBEsol": 7.15, "RPBE": 6.6, "HSE06": 6.76}], "agreement": {"margin": 0.1, "all methods": {"on_each_member's_sign": {"agree": 3, "disagree": 0}, "on_each_pair's_order": {"agree": 2, "disagree": 0, "too_close_to_tell": 1}}, "r²SCAN+rVV10 against r²SCAN": {"on_each_member's_sign": {"agree": 3, "disagree": 0}, "on_each_pair's_order": {"agree": 2, "disagree": 0, "too_close_to_tell": 1}, "mean_difference": 0.05, "mean_absolute_difference_as_percent_of_the_mean_size": 0.7, "mean_absolute_difference_in_changes_between_members_as_percent_of_their_mean_size": 6.9}, "PBEsol against r²SCAN": {"on_each_member's_sign": {"agree": 3, "disagree": 0}, "on_each_pair's_order": {"agree": 2, "disagree": 0, "too_close_to_tell": 1}, "mean_difference": 0.173, "mean_absolute_difference_as_percent_of_the_mean_size": 2.4, "mean_absolute_difference_in_changes_between_members_as_percent_of_their_mean_size": 14.9}, "RPBE against r²SCAN": {"on_each_member's_sign": {"agree": 3, "disagree": 0}, "on_each_pair's_order": {"agree": 2, "disagree": 0, "too_close_to_tell": 1}, "mean_difference": -0.44, "mean_absolute_difference_as_percent_of_the_mean_size": 6.0, "mean_absolute_difference_in_changes_between_members_as_percent_of_their_mean_size": 48.3}, "HSE06 against r²SCAN": {"on_each_member's_sign": {"agree": 3, "disagree": 0}, "on_each_pair's_order": {"agree": 2, "disagree": 0, "too_close_to_tell": 1}, "mean_difference": -0.24, "mean_absolute_difference_as_percent_of_the_mean_size": 3.3, "mean_absolute_difference_in_changes_between_members_as_percent_of_their_mean_size": 13.8}}}]}